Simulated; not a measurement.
{"formula": "YbCrMnP2", "space_group": "I-4m2", "property": "electric field gradients and quadrupole couplings", "method": {"name": "r²SCAN", "program": "dft", "known_error": "In our tests on 74 crystals, none a known magnet or with a U, 83 quadrupole couplings lay typically 10% from the measured ones, but small ones can be far off, and in four salts with nearly degenerate d orbitals Fe's Mössbauer splittings were mostly 1.6 to 3 times too large."}, "notes": ["The gradients are for atoms at rest. Vzz is the tensor's principal value of largest size. A coupling is the size of eQVzz/h, for the isotope's tabulated quadrupole moment Q (Stone, IAEA, INDC(NDS)-0833, 2021).", "Spin–orbit coupling is left out, which can move the gradients at and beside Yb. In our tests it moved some heavy elements' by next to nothing, and Bi's in Bi₂Se₃ by over half.", "The gradients are those of the magnetic state, whose order, uneven filling of the orbitals or slight distortion can give a site a gradient or an asymmetry that the structure's symmetry forbids. Where it makes a site's atoms differ, the largest is given. An NQR line leaves out the hyperfine field of that order, which would split it.", "The remaining notes are on the crystal's structure and ground state.", "r²SCAN binds trivalent Yb too weakly, by about 0.6 eV for each Yb atom beyond its usual error, and divalent YbCl₂ by 0.4, in our tests against measurement. It also puts Yb's filled 4f levels too high, which narrows the gap of a compound of divalent Yb or closes it. r²SCAN puts the magnetic metals Cr, Fe and Co too low in energy beside many of their compounds, so one that has been made can seem unstable, most of all where that element is among its competing phases.", "r²SCAN can give a metal moments that are too large, or that the real one lacks, and can choose the wrong order."], "caution": "Some of these results are doubtful; see the notes after them.", "structure": {"cell": {"a": 3.849, "c": 11.223}, "sites": [["Yb", "2a", 0, 0, 0], ["Cr", "2c", 0, 0.5, 0.25], ["Mn", "2d", 0, 0.5, 0.75], ["P", "4e", 0, 0, 0.3751]], "relaxed_in": "r²SCAN", "starting_structure": "a calculated one from the Open Quantum Materials Database"}, "values": {"sites": {"Yb": {"Vzz_1e21_V_per_m2": null}, "Cr": {"Vzz_1e21_V_per_m2": 2.22, "asymmetry": 0.0, "isotope": "53Cr", "quadrupole_coupling_size_MHz": 8.04, "highest_NQR_line_MHz": 4.02}, "Mn": {"Vzz_1e21_V_per_m2": 3.31, "asymmetry": 0.0, "Vzz_axis": "along c", "isotope": "55Mn", "quadrupole_coupling_size_MHz": 26.4, "highest_NQR_line_MHz": 7.91}, "P": {"Vzz_1e21_V_per_m2": 3.02, "asymmetry": 0.13}}}, "ground_state": {"method": "r²SCAN", "program": "dft", "energy_above_hull_meV_per_atom": 10, "magnetic_order": "ferrimagnetic"}, "notes_on_the_results": {"notes": ["In 10²¹ V/m², Vzz comes out as −2.56 (asymmetry 0.00) at Yb. That isn't given as a value, since the f shell may be partly filled, and this calculation can't be relied on for which of its orbitals are filled.", "By Löwdin's projections, Mn's d orbitals hold 5.69 electrons, and dxy + dx²−y² − (dxz + dyz)/2 − dz² is +0.04, with z along the axis of Vzz. These counts move charge from anions to cations, so they compare only between sites with like neighbours, and to about 0.03 electron. A positive imbalance makes Vzz more positive, but uneven p orbitals, which aren't counted, often outweigh it.", "At Cr and P, a coarser mesh of k-points may change the gradient by up to a quarter, or by 0.04 × 10²¹ V/m² where it is small.", "The remaining notes are on the crystal's structure and ground state.", "Spin–orbit coupling takes the ground state's density of states at the Fermi level from 0.66 to 0.84 per eV per atom. So large a change may come from a sharp peak, and is then unreliable."]}, "run_times": {"this_property": ["r²SCAN single point with electric field gradients (5 atoms, 4,500 k-points, spin-polarised): 98 s on 16 vCPUs (Intel Xeon).", "r²SCAN single point with electric field gradients (5 atoms, 2,304 k-points, spin-polarised): 4.3 min on 4 vCPUs (Intel Xeon).", "r²SCAN single point (5 atoms, 1,200 k-points, spin-polarised): 2.4 min on 4 vCPUs (Intel Xeon).", "Together these used 53 vCPU-minutes."]}}